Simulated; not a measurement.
{"formula": "Ca2LaInTe4", "space_group": "P2/m", "property": "orbital make-up of the electronic states", "method": {"name": "r²SCAN+rVV10, with Löwdin's projections of the states", "program": "our DFT code", "known_error": "In our tests on 61 crystals, our DFT code and VASP agreed within 0.05 eV on a centre and 1 point on a share nine times in ten, but another choice of orbitals often changes a share by 10 to 60% of itself, and typically moves a centre by 0.1 eV, or by 0.3 for an early metal's d and 0.7 for a metal's p."}, "notes": ["Our DFT code projects the states on free atoms' orbitals, made orthogonal by Löwdin's method, and our own script averages over energy, so counts and shares are approximate.", "A shell's centre is the mean energy of the middle 80% of its filled states, over all its element's atoms, and its marks are the means around their 10% and 90% points. Its count includes its share of the bonds, so a formally empty shell has one too.", "Energies are from the Fermi level, and states are counted down to −12 eV, or −17 for La 5d, In 5s, In 5p, Te 5s and Te 5p. A shell may have gaps between its marks, so its centre is a mean and needn't be a level. Weight in a distant band can pull a mark far out, and the centre too.", "Densities of states are of both spins, and are converged to about 5%, except beside narrow peaks and in dips. Those at the Fermi level are averaged over about 0.1 eV, so beside a steep edge they take in its tail.", "The rest of the states lies in shells that aren't named, such as most elements' outer s, or in no orbital, as between the atoms. Most metals' empty p shells aren't projected on, so their neighbours' counts and shares take in part of that weight.", "The empty d shell of Ca is projected on for the shares, and not for the counts.", "The d shells of Ca and La are wide enough to take in part of the neighbours' states, so their weight in the filled states and at the Fermi level can be too high.", "The f shell of La is empty in the free atom, so its count is mixed in from other states, and its weight in the filled states and at the Fermi level depends much on the projection.", "These states are calculated without spin–orbit coupling, which would split In 5p and Te 5p."], "caution": "The crystal's structure or ground state is in some doubt; see the notes after the results.", "values": {"filled_shells": {"La 5d": {"electrons_per_atom": 1.8, "centre_eV": null, "lower_mark_eV": null, "upper_mark_eV": -1.5}, "La 4f": {"electrons_per_atom": 0.2, "centre_eV": -2.42, "lower_mark_eV": -4.7, "upper_mark_eV": -1.4}, "In 5s": {"electrons_per_atom": 1.9, "centre_eV": -3.34, "lower_mark_eV": -6.0, "upper_mark_eV": -0.5}, "In 5p": {"electrons_per_atom": 1.2, "centre_eV": null, "lower_mark_eV": null, "upper_mark_eV": -2.3}, "Te 5s": {"electrons_per_atom": 1.7, "centre_eV": -11.33, "lower_mark_eV": -11.8, "upper_mark_eV": -10.5}, "Te 5p": {"electrons_per_atom": 4.9, "centre_eV": -2.91, "lower_mark_eV": -4.3, "upper_mark_eV": -1.7}}, "states_at_the_fermi_level_per_eV_per_atom": 0.035, "mean_states_per_eV_per_atom_in_ranges_from_the_fermi_level": {"−1.5 to 0 eV": 0.17, "−0.3 to 0 eV": 0.076, "0 to 0.3 eV": 0.059, "0 to 1.5 eV": 1.06}, "shares_at_the_fermi_level_percent": {"La 5d": 28, "Te 5p": 27, "In 5s": 23, "Ca 3d": 16, "La 4f": 1, "Te 5s": 1, "the rest": 5}, "states_at_the_fermi_level_per_eV_per_atom_of_its_element": {"Ca 3d": 0.022, "La 5d": 0.079, "La 4f": 0.003, "In 5s": 0.064, "In 5p": 0.001, "Te 5s": 0.001, "Te 5p": 0.019}}, "structure": {"cell": {"a": 7.801, "b": 4.573, "c": 8.038, "beta": 108.82}, "sites": [["Ca", "1a", 0, 0, 0], ["Ca", "1f", 0, 0.5, 0.5], ["La", "1e", 0.5, 0.5, 0], ["In", "1g", 0.5, 0, 0.5], ["Te", "2m", 0.2448, 0, 0.7522], ["Te", "2n", 0.2397, 0.5, 0.2377]], "relaxed_in": "r²SCAN+rVV10", "starting_structure": "a calculated one from the Alexandria database"}, "ground_state": {"method": "r²SCAN+rVV10", "program": "our DFT code", "energy_above_hull_meV_per_atom": 100, "magnetic_order": "none"}, "notes_on_the_results": {"notes": ["Part of La 5d lies far down, among the s bands, which pull its lower mark down to −9.8 eV, and can pull its centre too, which comes out at −3.67 eV, so neither is given as a value.", "Part of In 5p lies far down, among the s bands, which pull its lower mark down to −11.3 eV, and can pull its centre too, which comes out at −4.67 eV, so neither is given as a value.", "Within 1.5 eV of the Fermi level the density of states, per eV and atom and averaged over about 0.1 eV, is highest (5.23) at +1.45 eV. Within 1.5 eV of the Fermi level it is lowest (0.029) at +0.05 eV.", "The remaining notes are on the crystal's structure and ground state.", "The ground state's bands, in r²SCAN+rVV10, touch or overlap only slightly, and that functional can close a real gap."]}, "run_times": {"this_property": ["Our DFT code, r²SCAN+rVV10 single point with density of states, 2 runs (8 atoms, 200 k-points, 1,134-point k-mesh for the density of states): 40 to 42 s each on 16 vCPUs (AMD EPYC).", "Of these, the runs added for the analysis of the shells (methods run: r²SCAN+rVV10) used 11 vCPU-minutes.", "Of these, the runs added for the analysis of the Fermi level (methods run: r²SCAN+rVV10) used 11 vCPU-minutes.", "A calculation may also rest on runs that weren't added for it."]}}